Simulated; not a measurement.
{"formula": "TlTiO(PO4)", "space_group": "Pna2_1", "property": "Bader charges", "method": {"name": "r²SCAN, with Bader's analysis of the density", "program": "our DFT code", "known_error": "In our tests on over 100 crystals, our DFT code's and VASP's mean charges of an element differed by 0.01 e in the median, and by about 0.3 e at most, in perchlorates, where our DFT code's match a calculation with all the electrons."}, "notes": ["Sites are numbered by element in the order of the structure's list, and are given only where an element's atoms differ by 0.05 e or more.", "A Bader charge is not an oxidation state: in a salt it's usually smaller, and in an alloy it also counts how the atoms share the space.", "Our own script averages the atoms' charges, and gives any maximum of the density on a bond between two like atoms of a non-metal or metalloid to those atoms.", "The values leave out spin–orbit coupling.", "The remaining notes are on the crystal's structure and ground state.", "In a wide-gap oxide of Ti, V, Nb, Ta, Mo or W, the gap in r²SCAN is typically 0 to 15% below the measured edge of absorption, by our tests."], "structure": {"cell": {"a": 12.955, "b": 6.502, "c": 10.562}, "sites": [["Tl", "4a", 0.1026, 0.1925, 0], ["Tl", "4a", 0.1171, 0.788, 0.2446], ["Ti", "4a", 0.1298, 0.4997, 0.5689], ["Ti", "4a", 0.2448, 0.7643, 0.8199], ["P", "4a", 0.0016, 0.3369, 0.3135], ["P", "4a", 0.1815, 0.005, 0.5618], ["O", "4a", 0.0123, 0.5404, 0.6891], ["O", "4a", 0.0139, 0.4852, 0.425], ["O", "4a", 0.0937, 0.8026, 0.8343], ["O", "4a", 0.0999, 0.2056, 0.2969], ["O", "4a", 0.1146, 0.195, 0.5884], ["O", "4a", 0.1158, 0.8146, 0.5317], ["O", "4a", 0.2228, 0.4635, 0.4332], ["O", "4a", 0.2222, 0.5505, 0.6878], ["O", "4a", 0.2488, 0.4626, 0.1775], ["O", "4a", 0.2457, 0.5456, 0.9482]], "relaxed_in": "r²SCAN", "starting_structure": "a measured one from the Crystallography Open Database"}, "values": {"mean_charges_e": {"Tl": 0.85, "Ti": 2.39, "P": 3.88, "O": -1.42}, "charges_of_unlike_sites_e": {"O1": -1.5, "O2": -1.52, "O3": -1.48, "O4": -1.51, "O5": -1.5, "O6": -1.52, "O7": -1.13, "O8": -1.12, "O9": -1.49, "O10": -1.48}, "mean_basin_volumes_Å3": {"Tl": 28.8, "Ti": 7.0, "P": 2.8, "O": 14.5}}, "ground_state": {"method": "r²SCAN", "program": "our DFT code", "energy_above_hull_meV_per_atom": 0, "magnetic_order": "none"}, "run_times": {"this_property": ["Our DFT code, r²SCAN single point with Bader charges (64 atoms, 54 k-points): 64 s on 16 vCPUs (AMD EPYC)."]}}